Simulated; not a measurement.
{"formula": "MoRhPdPt", "space_group": "P4mm", "property": "relaxed structure and formation energy", "method": {"name": "r²SCAN", "program": "dft", "known_error": "On alloys and other crystals with few anions or none in our tests, it missed measured formation enthalpies by 0.05 eV per atom and volumes by 1.5% on average. Its competing phases and elements may have used any of our builds. Put on one zero, their energies agreed within 0.13 meV per atom in nine of ten, but about one magnetic run in fifty ended in another state."}, "notes": ["A learned potential took the relaxation's first steps, and DFT finished it. No distortion of lower symmetry was looked for, except any that an order of spins or orbitals brings, so the crystal may be unstable against one.", "The values with spin–orbit coupling rest on a further run, with no atom moved. All the others leave it out.", "The hull is built from a list of measured and predicted phases of these elements, in the same method. Most of those were relaxed by a learned potential and then loosely by DFT, which in a few left the potential's cell as it was.", "In our tests the cohesive energies of 22 transition metals missed by 0.4 eV per atom on average, and a compound carries its elements' errors in proportion.", "The states at the Fermi level are averaged over about 0.1 eV.", "The formation energy is relative to bcc Mo, fcc Rh, fcc Pd (ferromagnetic in r²SCAN, unlike the real metal; the moments lower that metal by about 10 meV per Pd atom) and fcc Pt.", "Our list of phases has no other structure of this formula, so none was compared."], "structure": {"cell": {"a": 2.752, "c": 7.823}, "sites": [["Mo", "1a", 0, 0, 0], ["Rh", "1b", 0.5, 0.5, 0.2293], ["Pd", "1a", 0, 0, 0.4875], ["Pt", "1b", 0.5, 0.5, 0.752]], "relaxed_in": "r²SCAN", "before_relaxation": {"source": "a calculated one from the Alexandria database", "space_group": "P4mm", "cell": {"a": 2.775, "c": 7.888}, "sites": [["Mo", "1a", 0, 0, 0], ["Rh", "1b", 0.5, 0.5, 0.2293], ["Pd", "1a", 0, 0, 0.4884], ["Pt", "1b", 0.5, 0.5, 0.7517]]}}, "values": {"formation_energy_eV_per_atom": -0.21, "energy_above_hull_meV_per_atom": 50, "cohesive_energy_eV_per_atom": 5.42, "band_gap_eV": 0.0, "states_at_fermi_level_per_eV_per_atom": 0.77, "unenhanced_sommerfeld_coefficient_mJ_per_K2_per_mol_of_atoms": 1.8, "density_g_per_cm3": 14.02, "volume_Å3_per_atom": 14.82, "magnetic_order": "none", "formation_energy_with_spin_orbit_eV_per_atom": -0.204, "band_gap_with_spin_orbit_eV": 0.0, "states_at_fermi_level_with_spin_orbit_per_eV_per_atom": 0.76, "dimensions_of_bonding": 3, "is_polar": true, "nearest_neighbours_Å": {"Mo–Rh": 2.65, "Mo–Pt": 2.75, "Pd–Pd": 2.75}, "neighbours": {"Mo": "4 Rh at 2.65 Å, 4 Pt at 2.75 Å and 4 Mo at 2.75 Å [cuboctahedron]", "Rh": "4 Mo at 2.65 Å, 4 Rh at 2.75 Å and 4 Pd at 2.81 Å [cuboctahedron]", "Pd": "4 Pd at 2.75 Å, 4 Rh at 2.81 Å and 4 Pt at 2.84 Å [cuboctahedron]", "Pt": "4 Mo at 2.75 Å, 4 Pt at 2.75 Å and 4 Pd at 2.84 Å [cuboctahedron]"}, "shortest_distances_of_other_pairs_Å": {"Rh–Pt": 3.73, "Mo–Pd": 3.81}, "lowest_mixture_of_other_formulas": [{"formula": "MoPd8", "space_group": "I4/mmm", "share_of_atoms": 0.281, "formation_energy_eV_per_atom": -0.092, "structure_is_from": "Alexandria"}, {"formula": "MoPt2", "space_group": "Immm", "share_of_atoms": 0.281, "formation_energy_eV_per_atom": -0.387, "structure_is_from": "the Materials Project"}, {"formula": "MoRh3", "space_group": "P6_3/mmc", "share_of_atoms": 0.25, "formation_energy_eV_per_atom": -0.262, "structure_is_from": "the Materials Project"}, {"formula": "MoRhPt", "space_group": "Imm2", "share_of_atoms": 0.188, "formation_energy_eV_per_atom": -0.321, "structure_is_from": "Alexandria"}], "energy_above_that_mixture_meV_per_atom": 50}, "notes_on_the_results": {"notes": ["No lower state came from starting with parallel or opposed spins. The first, coarse run had moments, which died in the relaxation."]}, "run_times": {"relaxation_and_ground_state": ["The learned potential PET-MAD, first guess at the structure, which DFT may not use (4 atoms): 13 s on 4 vCPUs (AMD EPYC).", "r²SCAN single point, 19 runs: from 7 s (4 atoms, 486 k-points, light settings) to 28 s (8 atoms, 400 k-points, spin-polarised, light settings) on 4 vCPUs (AMD EPYC), summing to 3.8 min.", "r²SCAN relaxation, 2 runs (4 atoms, 600 k-points, spin-polarised, 6 steps): 21 to 25 s each on 4 vCPUs (AMD EPYC).", "r²SCAN relaxation (4 atoms, 3,468 k-points, 5 steps): 19 s on 16 vCPUs (AMD EPYC).", "r²SCAN single point with band energies (4 atoms, 726 k-points, bands at 333 k-points): 20 s on 4 vCPUs (AMD EPYC).", "r²SCAN single point with density of states (4 atoms, 2,250 k-points): 19 s on 4 vCPUs (AMD EPYC).", "r²SCAN+SOC single point with density of states (4 atoms, 2,250 k-points): 22 s on 16 vCPUs (AMD EPYC).", "Together these used 33 vCPU-minutes."]}}